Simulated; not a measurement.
{"material": "amorphous Si₆₅H₃₅ at 1.953 g/cm³", "family": "covalent amorphous films", "design": {"base": "Si", "second": "H", "second_percent": 35, "third": null, "third_percent": 0, "fourth": null, "fourth_percent": 0, "packing": 91}, "nominal_atomic_percent": {"H": 35.0, "Si": 65.0}, "method": "One cell of this glass, which learned potentials quenched from the melt and DFT then relaxed. One cell's values scatter about the glass's. Springs hindered gas molecules from forming while it was hot, and where there is Si they also hinder any O from bonding to C or H. The density is an input. So fast a quench leaves far more dangling bonds than a real film has, and the composition may really crystallise or unmix. VASP then calculated the cells in r²SCAN+rVV10 at one k-point, without spin. A learned potential proposes how the ions follow a strain or a field, and directions in which it slides are pinned. That can leave one cell's modulus a fifth too high. The moduli are Voigt's averages, an upper bound. Neighbours are counted within 0.4 Å of the sum of their covalent radii but not across four-membered rings, and their means are over the atoms other than hydrogen. The mean bond length averages each kind of bond's median, and leaves out bonds to hydrogen. The formation energy is from the elements' crystals and molecules, with no correction. The electrons' responses are plain r²SCAN's. The spectrum is of independent electrons on a finer mesh, with the empty bands raised by HSE06's shift. The index is at 633 nm, from ε∞ in a finite field, with that spectrum's dispersion.", "check_against_measurements": {"summary": "Against measurements on deposited films, at their measured densities, this method's mean error, and its root-mean-square error in a change, were: Young's modulus 15% high and 31% (9 cases, and 4 with no value); index 31% high and 76% (10 cases, and 7 with no value); dielectric constant κ 4% low and 23% (13 cases, and 1 with no value). Over amorphous materials of all sorts, they were 1% high and 2% for 50 bond lengths, and 1% high and 13% for 53 coordination numbers. The index did no better than predicting no change. No formation energy or thermal conductivity was compared.", "properties": {"Young's modulus": {"bar": "missed, with an error in a change of 31%, against a bar of 22% and 143% for predicting no change", "least_change_taken_as_resolved": "37%"}, "dielectric constant κ": {"bar": "missed, with an error in a change of 23%, against a bar of 15% and 40% for predicting no change", "least_change_taken_as_resolved": "27%"}, "mean bond length": {"bar": "missed, with an error in a change of 2.7% among films, against a bar of 2% and 22% for predicting no change", "least_change_taken_as_resolved": "4%"}, "mean coordination number": {"bar": "missed, with an error in a change of 13% (15% among films), against a bar of 10% and 69% for predicting no change", "least_change_taken_as_resolved": "17%"}}, "failed": {"refractive index": "an error in a change of 76%, against a bar of 3.5% and 18% for predicting no change"}}, "atoms_in_the_cell": {"H": 46, "Si": 86}, "density_g_per_cm3": 1.953, "youngs_modulus_gpa": 67.107, "mean_coordination": 4.023, "mean_bond_length_angstrom": 2.352, "formation_energy_ev_per_atom": 0.187, "pressure_gpa": 0.841, "bulk_modulus_gpa": 45.829, "shear_modulus_gpa": 26.715, "failures": [], "structure_from_the_learned_potential": {"cubic_cell_side_angstrom": 12.792, "positions_angstrom": {"H": [[10.201, 3.442, 9.184], [2.233, 12.714, 0.667], [12.652, 10.949, 8.233], [9.114, 4.276, 5.309], [11.811, 5.764, 8.04], [0.363, 12.643, 1.47], [12.337, 9.758, 10.472], [10.3, 7.917, 6.394], [8.48, 8.004, 4.618], [6.186, 6.933, 0.452], [0.826, 11.716, 9.79], [7.568, 6.183, 7.429], [1.968, 11.769, 2.932], [9.746, 6.32, 4.86], [11.021, 11.971, 9.728], [11.3, 11.762, 7.13], [7.974, 4.073, 12.454], [10.486, 7.532, 2.355], [0.75, 0.771, 7.597], [7.742, 4.151, 3.581], [10.812, 3.929, 12.596], [10.991, 1.357, 10.797], [11.602, 8.518, 8.293], [12.113, 1.707, 1.633], [6.391, 5.407, 9.294], [0.038, 9.732, 6.148], [11.272, 0.823, 8.283], [11.758, 7.645, 4.625], [9.947, 5.032, 1.744], [1.548, 11.546, 6.687], [0.388, 1.129, 0.016], [9.228, 8.229, 8.432], [8.018, 5.986, 1.647], [6.925, 6.638, 5.232], [7.191, 8.166, 8.583], [11.639, 5.44, 3.714], [12.16, 3.555, 10.623], [9.871, 1.907, 1.255], [2.876, 1.963, 7.466], [12.66, 12.483, 5.687], [7.681, 6.48, 10.415], [9.832, 6.018, 11.379], [10.438, 9.395, 10.154], [12.061, 6.106, 10.229], [12.297, 11.646, 0.075], [6.412, 7.123, 2.895]], "Si": [[7.594, 10.577, 10.565], [3.361, 2.186, 2.362], [12.508, 3.032, 2.166], [6.598, 11.091, 7.022], [10.829, 11.845, 0.061], [3.815, 5.414, 3.77], [0.318, 2.485, 4.41], [5.39, 12.286, 4.176], [1.948, 8.942, 8.551], [4.704, 8.837, 4.964], [1.701, 5.906, 1.865], [8.668, 6.941, 11.414], [1.809, 6.662, 4.071], [11.813, 3.063, 6.273], [12.375, 0.339, 4.384], [4.457, 11.693, 7.742], [7.451, 0.208, 1.463], [6.828, 3.449, 11.727], [8.059, 9.195, 1.684], [1.78, 3.611, 1.327], [4.963, 7.3, 3.203], [3.68, 2.187, 8.704], [3.562, 12.544, 5.619], [10.154, 10.942, 6.717], [1.682, 5.564, 6.199], [11.437, 8.318, 1.503], [5.892, 2.527, 8.007], [12.452, 1.677, 8.034], [4.907, 12.777, 11.779], [6.39, 6.146, 6.527], [2.648, 9.466, 1.461], [0.388, 6.656, 11.047], [11.224, 6.284, 4.864], [9.472, 3.063, 6.088], [8.12, 0.066, 10.536], [10.398, 12.787, 10.798], [12.611, 6.48, 0.558], [6.871, 1.143, 12.172], [4.844, 4.335, 12.62], [2.502, 6.019, 10.147], [11.197, 4.635, 1.058], [6.729, 9.568, 8.71], [4.817, 3.989, 2.203], [4.32, 8.951, 11.154], [6.486, 10.316, 4.885], [12.227, 5.267, 6.698], [2.645, 1.918, 4.639], [9.325, 9.125, 11.094], [8.415, 9.339, 3.972], [6.442, 3.455, 3.79], [0.742, 8.886, 10.571], [8.392, 12.48, 6.917], [3.381, 3.97, 5.574], [0.383, 2.655, 10.011], [2.29, 9.928, 11.939], [3.167, 10.493, 4.427], [3.824, 0.086, 9.69], [7.638, 7.086, 0.73], [4.33, 9.44, 8.72], [10.337, 10.549, 4.397], [2.428, 3.746, 9.927], [0.791, 10.404, 7.238], [3.508, 7.316, 1.251], [8.936, 3.258, 8.408], [6.947, 4.029, 9.427], [10.204, 12.79, 3.79], [8.632, 1.08, 5.084], [1.324, 1.253, 11.663], [7.843, 1.203, 8.552], [1.566, 9.0, 3.593], [10.316, 8.771, 7.599], [9.949, 9.736, 0.412], [12.251, 9.817, 3.12], [6.854, 1.184, 3.547], [4.648, 7.682, 7.049], [3.638, 0.234, 1.019], [1.936, 11.995, 10.744], [5.773, 10.59, 11.96], [9.769, 0.454, 1.572], [6.439, 10.817, 1.357], [2.828, 3.076, 12.098], [4.128, 6.61, 11.848], [2.639, 6.852, 7.885], [5.677, 3.926, 6.062], [0.492, 11.875, 2.712], [4.287, 11.125, 2.295]]}}, "structure_relaxed_by_dft": {"cubic_cell_side_angstrom": 12.792, "positions_angstrom": {"H": [[10.239, 3.464, 9.177], [2.242, 12.717, 0.645], [12.604, 10.981, 8.258], [9.136, 4.285, 5.309], [11.789, 5.77, 8.054], [0.359, 12.644, 1.475], [12.305, 9.767, 10.513], [10.226, 7.915, 6.369], [8.483, 7.996, 4.636], [6.159, 7.011, 0.43], [0.834, 11.712, 9.758], [7.605, 6.192, 7.451], [1.97, 11.75, 2.931], [9.742, 6.341, 4.842], [11.007, 11.925, 9.709], [11.3, 11.767, 7.136], [8.025, 4.085, 12.453], [10.445, 7.506, 2.388], [0.836, 0.785, 7.552], [7.758, 4.167, 3.601], [10.793, 3.868, 12.584], [11.099, 1.317, 10.814], [11.569, 8.518, 8.261], [12.102, 1.674, 1.614], [6.36, 5.4, 9.317], [12.776, 9.785, 6.146], [11.329, 0.755, 8.258], [11.793, 7.628, 4.639], [9.913, 5.007, 1.734], [1.57, 11.528, 6.73], [0.385, 1.078, 12.781], [9.167, 8.263, 8.441], [7.96, 5.984, 1.644], [6.951, 6.627, 5.214], [7.137, 8.256, 8.659], [11.645, 5.405, 3.724], [12.173, 3.545, 10.594], [9.85, 1.904, 1.249], [2.89, 1.974, 7.44], [12.677, 12.491, 5.71], [7.767, 6.401, 10.407], [9.911, 6.103, 11.486], [10.437, 9.375, 10.149], [12.021, 6.105, 10.184], [12.304, 11.61, 0.084], [6.391, 7.262, 2.856]], "Si": [[7.622, 10.642, 10.568], [3.358, 2.191, 2.338], [12.504, 3.008, 2.133], [6.571, 11.138, 6.995], [10.836, 11.824, 0.063], [3.85, 5.43, 3.81], [0.305, 2.495, 4.381], [5.422, 12.303, 4.228], [1.921, 8.963, 8.552], [4.68, 8.847, 4.991], [1.644, 5.908, 1.857], [8.686, 6.953, 11.433], [1.829, 6.643, 4.073], [11.823, 3.051, 6.28], [12.403, 0.322, 4.392], [4.412, 11.678, 7.675], [7.459, 0.192, 1.476], [6.862, 3.463, 11.742], [8.058, 9.207, 1.69], [1.776, 3.612, 1.29], [4.942, 7.335, 3.208], [3.695, 2.176, 8.686], [3.549, 12.597, 5.605], [10.151, 10.947, 6.721], [1.659, 5.558, 6.221], [11.399, 8.279, 1.518], [5.917, 2.504, 8.027], [12.498, 1.638, 8.011], [4.922, 12.773, 11.76], [6.431, 6.156, 6.531], [2.649, 9.471, 1.44], [0.345, 6.639, 11.021], [11.222, 6.271, 4.86], [9.476, 3.073, 6.1], [8.155, 0.121, 10.554], [10.436, 12.773, 10.792], [12.567, 6.454, 0.534], [6.881, 1.156, 12.197], [4.877, 4.348, 12.64], [2.48, 6.015, 10.138], [11.164, 4.599, 1.043], [6.667, 9.668, 8.738], [4.809, 4.006, 2.221], [4.339, 8.9, 11.135], [6.489, 10.299, 4.881], [12.204, 5.262, 6.715], [2.64, 1.966, 4.615], [9.312, 9.151, 11.088], [8.421, 9.329, 3.978], [6.452, 3.472, 3.81], [0.703, 8.879, 10.565], [8.4, 12.481, 6.909], [3.401, 3.985, 5.617], [0.402, 2.636, 9.995], [2.297, 9.903, 11.909], [3.143, 10.525, 4.443], [3.845, 0.066, 9.662], [7.615, 7.104, 0.727], [4.3, 9.401, 8.73], [10.336, 10.545, 4.402], [2.445, 3.738, 9.911], [0.742, 10.423, 7.261], [3.461, 7.301, 1.269], [8.957, 3.289, 8.426], [6.955, 4.032, 9.437], [10.219, 0.003, 3.799], [8.643, 1.095, 5.089], [1.346, 1.229, 11.657], [7.878, 1.217, 8.548], [1.563, 8.984, 3.589], [10.263, 8.762, 7.584], [9.951, 9.719, 0.413], [12.24, 9.796, 3.114], [6.86, 1.196, 3.556], [4.674, 7.666, 7.071], [3.654, 0.209, 1.015], [1.951, 11.975, 10.712], [5.782, 10.571, 11.95], [9.782, 0.446, 1.575], [6.429, 10.814, 1.353], [2.862, 3.08, 12.082], [4.093, 6.592, 11.866], [2.629, 6.871, 7.878], [5.693, 3.928, 6.099], [0.496, 11.854, 2.705], [4.287, 11.09, 2.303]]}}, "run_times": ["melt and quenches on learned NEPs in LAMMPS, and an anneal on PET-MAD-S 1.6, 6 runs (131 to 132 atoms): 4,060 to 4,914 s each on 4 vCPUs (Intel Xeon).", "r²SCAN+rVV10 relaxation in VASP, 6 runs (131 to 132 atoms): 301 to 1,218 s each on 16 vCPUs (AMD EPYC, Intel Xeon).", "r²SCAN response to a field in VASP, 2 runs (131 to 132 atoms): 614 to 649 s each on 16 vCPUs (Intel Xeon).", "r²SCAN+rVV10 force constants in VASP, 2 runs (131 to 132 atoms): 274 to 323 s each on 16 vCPUs (Intel Xeon).", "r²SCAN+rVV10 elastic constants in VASP, 6 runs (131 to 132 atoms): 488 to 1,387 s each on 16 vCPUs (AMD EPYC, Intel Xeon).", "HSE06 levels in VASP, 4 runs (131 to 132 atoms): 85 to 239 s each on 16 vCPUs (AMD EPYC, Intel Xeon).", "r²SCAN optical spectrum in VASP, 4 runs (131 to 132 atoms): 256 to 439 s each on 16 vCPUs (AMD EPYC).", "r²SCAN response to a field in VASP, with no result, 2 runs: 41 to 86 s each on 16 vCPUs (AMD EPYC)."]}